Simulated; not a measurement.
{"material": "amorphous SiO₂/largely crystalline HfO₂ with an oxide layer of 50% Tm and 50% Y", "family": "dipole layers between amorphous silica and largely crystalline hafnia", "design": {"dopant": "Y", "codopant": "Tm", "share": 50}, "added_cations_1e14_per_cm2": {"Tm": 3.63, "Y": 3.63}, "method": "Learned potentials made this structure. NEP89 quenched the two films, and PET-MAD relaxed them, and then, with every mass set to 25 u, melted the middle of the stack at 5000 K, held it at 3200 K for 4.5 ps, cooled it to 1400 K in 9 ps and then to 100 K, and relaxed it. r²SCAN in our DFT code at 500 eV (PAW, Γ point, dipole correction) then relaxed it for up to 12 steps, towards 0.12 eV/Å. Atoms tagged 0 stayed where the potentials put them, and those tagged 2 moved as one body. The undoped stacks' and crystalline oxides' values were calculated beforehand in our DFT code, with the same PAW files. A threshold shift is the vacuum step of a blank, which is the same stack with a layer of HfO₂, less this stack's. The learned potential is poor for open 4f shells, so it melted Lu in place of Tm, and only the DFT relaxation tells the two apart. There Tm is trivalent, with its 4f electrons held in the core, so their levels are left out of the gap.", "check_against_measurements": "This method missed its check: for six elements, differences between mean shifts were 0.32 V off, where 0.25 was allowed and predicting no change gives 0.44. That supports a large change's direction, and not its size. The other quantities are unchecked. No measured shift was compared for Tm. Measured with Y alone, in other stacks: −0.14 V for 0.1 nm of its oxide, and −0.22 V for 0.7 nm (Zheng et al., IEEE Transactions on Electron Devices, 2022).", "limits": "There is no silicon channel, gate metal or fixed charge, and the layer was put at the interface by hand. The potentials have no explicit long-range electrostatics. PET-MAD's energies favour large dipoles more than r²SCAN's do, so it probably exaggerates differences between layers. The slab's free faces can set its gap. The melt's height is fixed by an assumed volume for each oxide, which the added thickness mostly repeats.", "note": "This is one small glass. Its step scatters from glass to glass by 0.6 to 1.2 V, depending on the layer, so only the mean of many is a prediction. A state's shares are as our DFT code divides it among the atoms, and another division would give other shares.", "caution": "Some of these results are doubtful; see the notes after them.", "zero_of_the_shifts": "The blank only adds HfO₂ to HfO₂, which should shift nothing, yet its vacuum step lies 0.26 ± 0.05 V from that of the stack with no layer, for an unknown cause. So the zero of these shifts is unsure by about that much, and those from the blank were mostly more negative than the measured ones.", "threshold_shift_of_all_cells_V": {"mean": -0.305, "standard_error": 0.077, "cells": 127, "mean_from_the_stack_with_no_layer": -0.043}, "r2SCAN": {"vacuum_step_hafnia_less_silica_eV": -0.61, "slab_gap_eV": 3.673, "highest_filled_state_shares": {"Si": 0.0, "O": 0.96, "Hf": 0.04, "Y": 0.0, "Tm": 0.0}, "lowest_empty_state_shares": {"Si": 0.02, "O": 0.54, "Hf": 0.36, "Y": 0.06, "Tm": 0.03}, "threshold_shift_V": -1.472, "largest_force_left_eV_per_angstrom": 0.092, "dopants": {"Tm": {"effective_coordination_number": 5.16, "oxygen_bond_angstrom": 2.197, "share_of_its_oxygens_on_Si": 0.48, "share_of_its_oxygens_on_Hf": 0.61}, "Y": {"effective_coordination_number": 4.94, "oxygen_bond_angstrom": 2.238, "share_of_its_oxygens_on_Si": 0.47, "share_of_its_oxygens_on_Hf": 0.59}}, "Si_O_Si_bridges": 36, "oxygens_on_one_Si": 24, "O_O_bonds": 0}, "structure_from_the_learned_potentials": {"cell_angstrom": [10.5, 10.5, 29.0], "elements": "Si Si Si O O Si O Si O O O O O Si O Si O Si O O O Si O O Si O O O O O Si Si Si O Si Si O Si O O O O Si O Si O O O O O Si Si O O O Si Si O O O Si O O Si O O O O O O O O Hf O O O Hf O O O O O O O O O O O Hf Hf O O O O Hf O Hf Hf Hf Hf Hf O O O O Hf O Hf O Hf Hf O O O O Hf O O Hf O Hf Hf Hf O O Hf Hf O Hf Hf O O O O Hf O O O O O O O O O O O O O Y Tm O Tm Tm Y Y O O O Y O Tm O O O", "tags": "10000010011110101010001000001111110011000001101000111111111011110110100012221221221222211111122111212121121212221121112221122111221221211122122111111111111111111111", "positions_angstrom": [[2.344, 8.293, 13.404], [4.351, 6.326, 8.727], [2.448, 8.462, 7.878], [2.838, 4.144, 6.038], [7.627, 9.33, 5.18], [5.653, 1.527, 7.627], [5.089, 0.825, 8.934], [7.677, 0.293, 5.874], [6.146, 0.677, 6.308], [0.164, 10.034, 18.126], [9.324, 6.926, 12.902], [4.237, 6.266, 10.339], [1.002, 9.184, 13.29], [7.079, 5.138, 5.98], [7.754, 4.234, 11.022], [1.261, 4.443, 6.288], [2.177, 4.336, 10.359], [0.442, 7.311, 6.228], [4.1, 9.988, 10.83], [1.574, 8.473, 6.494], [0.241, 3.421, 5.486], [9.214, 2.897, 5.803], [10.346, 3.49, 10.44], [8.537, 1.519, 5.144], [8.112, 7.9, 5.81], [5.745, 7.101, 8.568], [7.882, 7.853, 7.431], [10.353, 6.924, 7.679], [3.728, 1.641, 12.287], [0.245, 0.578, 11.559], [0.149, 7.468, 9.179], [9.151, 0.73, 11.125], [9.073, 3.614, 11.561], [0.248, 6.038, 9.977], [7.291, 6.694, 8.42], [4.309, 4.074, 6.716], [5.765, 0.229, 12.98], [8.971, 5.576, 13.733], [3.362, 9.729, 8.226], [4.557, 2.524, 7.028], [8.149, 4.062, 5.418], [8.451, 0.153, 7.292], [8.473, 1.536, 8.161], [9.68, 8.505, 9.883], [3.674, 0.252, 9.44], [7.405, 5.312, 7.572], [1.543, 8.27, 9.192], [3.285, 7.091, 7.792], [7.002, 2.208, 8.23], [9.685, 7.836, 5.376], [4.307, 0.136, 12.293], [3.422, 1.074, 19.167], [7.825, 6.667, 9.945], [10.407, 6.069, 17.783], [9.752, 0.243, 14.169], [0.482, 0.175, 13.152], [1.957, 1.59, 15.133], [9.05, 1.114, 9.599], [1.519, 1.366, 13.488], [4.376, 4.826, 8.151], [9.409, 6.508, 16.615], [1.621, 0.127, 15.742], [4.447, 6.552, 13.306], [0.794, 4.583, 9.528], [0.984, 4.418, 7.907], [2.525, 1.313, 9.731], [1.009, 2.768, 15.602], [9.368, 2.627, 7.401], [2.116, 7.192, 12.264], [7.318, 6.586, 5.246], [1.026, 5.926, 5.65], [5.529, 4.662, 5.79], [10.332, 9.951, 16.179], [3.741, 6.339, 22.034], [6.228, 1.093, 23.793], [3.741, 9.839, 22.036], [6.525, 2.888, 19.533], [6.271, 6.34, 21.836], [1.024, 6.335, 21.857], [8.123, 2.973, 18.338], [6.228, 4.591, 23.79], [3.429, 1.086, 23.854], [5.582, 9.423, 17.852], [8.668, 8.087, 23.856], [0.983, 4.586, 23.813], [6.228, 8.096, 23.786], [8.998, 2.832, 22.042], [7.233, 9.588, 15.022], [6.37, 9.854, 19.658], [3.133, 5.563, 11.842], [4.956, 1.133, 19.81], [0.122, 2.438, 18.218], [6.694, 7.798, 12.046], [6.27, 9.846, 21.832], [2.28, 6.337, 23.437], [8.373, 10.004, 11.784], [0.703, 6.324, 19.679], [9.054, 0.999, 18.715], [10.116, 1.084, 22.336], [8.544, 7.986, 11.414], [7.521, 9.838, 23.421], [5.478, 7.523, 15.716], [1.025, 9.838, 21.856], [3.079, 2.505, 18.443], [5.111, 8.286, 20.151], [2.28, 2.835, 23.436], [7.425, 1.129, 19.955], [10.113, 4.584, 22.339], [2.256, 1.11, 20.287], [7.521, 6.337, 23.423], [2.28, 9.837, 23.437], [8.998, 9.835, 22.04], [9.615, 5.474, 15.295], [10.332, 4.526, 20.251], [6.273, 2.836, 21.834], [1.166, 2.956, 19.761], [4.791, 4.208, 12.094], [7.809, 2.875, 15.209], [7.521, 2.834, 23.423], [3.428, 8.087, 23.853], [4.859, 4.589, 22.317], [4.048, 3.222, 13.676], [3.99, 6.382, 15.305], [1.025, 2.831, 21.854], [3.744, 2.838, 22.038], [3.953, 4.398, 18.498], [1.224, 9.66, 19.767], [2.475, 7.65, 14.891], [4.858, 8.091, 22.315], [4.861, 1.089, 22.316], [8.042, 9.575, 18.586], [0.984, 8.088, 23.814], [8.667, 4.584, 23.854], [5.085, 4.379, 20.101], [10.114, 8.087, 22.339], [5.62, 3.474, 17.762], [9.085, 0.926, 16.582], [10.284, 0.983, 20.274], [0.985, 1.088, 23.814], [8.671, 1.083, 23.855], [4.717, 4.478, 15.142], [8.998, 6.336, 22.044], [3.427, 4.588, 23.852], [2.403, 4.037, 13.08], [3.608, 9.407, 13.24], [8.728, 2.044, 12.034], [3.892, 6.1, 17.404], [9.526, 8.08, 16.186], [5.769, 8.561, 13.755], [9.682, 3.088, 16.449], [9.661, 4.321, 12.911], [1.856, 2.357, 11.358], [7.202, 8.53, 16.81], [7.687, 0.97, 14.11], [6.318, 5.649, 11.701], [7.816, 6.317, 16.954], [3.525, 1.895, 15.102], [10.327, 8.1, 20.236], [6.731, 4.487, 16.04], [7.36, 5.447, 13.866], [3.984, 8.135, 18.414], [3.044, 10.133, 18.528], [2.183, 4.769, 19.41], [2.125, 7.815, 19.35]]}, "structure_after_r2SCAN": {"cell_angstrom": [10.5, 10.5, 29.0], "elements": "Si Si Si O O Si O Si O O O O O Si O Si O Si O O O Si O O Si O O O O O Si Si Si O Si Si O Si O O O O Si O Si O O O O O Si Si O O O Si Si O O O Si O O Si O O O O O O O O Hf O O O Hf O O O O O O O O O O O Hf Hf O O O O Hf O Hf Hf Hf Hf Hf O O O O Hf O Hf O Hf Hf O O O O Hf O O Hf O Hf Hf Hf O O Hf Hf O Hf Hf O O O O Hf O O O O O O O O O O O O O Y Tm O Tm Tm Y Y O O O Y O Tm O O O", "tags": "10000010011110101010001000001111110011000001101000111111111011110110100012221221221222211111122111212121121212221121112221122111221221211122122111111111111111111111", "positions_angstrom": [[2.158, 8.113, 13.324], [4.351, 6.326, 8.727], [2.448, 8.462, 7.878], [2.838, 4.144, 6.038], [7.627, 9.33, 5.18], [5.653, 1.527, 7.627], [5.079, 0.84, 8.943], [7.677, 0.293, 5.874], [6.146, 0.677, 6.308], [-0.261, 9.889, 18.038], [9.158, 6.862, 12.911], [4.174, 6.189, 10.329], [0.836, 9.028, 13.183], [7.079, 5.138, 5.98], [7.629, 4.132, 10.895], [1.261, 4.443, 6.288], [2.095, 4.194, 10.339], [0.442, 7.311, 6.228], [4.092, 9.894, 10.79], [1.574, 8.473, 6.494], [0.241, 3.421, 5.486], [9.214, 2.897, 5.803], [10.236, 3.452, 10.382], [8.537, 1.519, 5.144], [8.112, 7.9, 5.81], [5.745, 7.101, 8.568], [7.882, 7.853, 7.431], [10.353, 6.924, 7.679], [3.558, 1.451, 12.295], [0.101, 0.452, 11.524], [0.142, 7.444, 9.198], [9.016, 0.663, 11.104], [8.944, 3.542, 11.48], [0.255, 6.0, 9.967], [7.291, 6.694, 8.42], [4.309, 4.074, 6.716], [5.586, 0.042, 13.051], [8.769, 5.481, 13.676], [3.362, 9.729, 8.226], [4.557, 2.524, 7.028], [8.149, 4.062, 5.418], [8.451, 0.153, 7.292], [8.473, 1.536, 8.161], [9.658, 8.44, 9.94], [3.676, 0.23, 9.444], [7.405, 5.312, 7.572], [1.527, 8.266, 9.184], [3.285, 7.091, 7.792], [7.002, 2.208, 8.23], [9.685, 7.836, 5.376], [4.166, -0.04, 12.294], [2.948, 0.864, 19.098], [7.824, 6.614, 9.934], [10.126, 5.798, 17.696], [9.538, 0.04, 14.068], [0.313, 0.017, 13.107], [1.725, 1.43, 15.125], [9.025, 1.084, 9.584], [1.316, 1.222, 13.477], [4.376, 4.826, 8.151], [9.137, 6.305, 16.556], [1.314, -0.03, 15.711], [4.276, 6.397, 13.278], [0.733, 4.529, 9.516], [0.984, 4.418, 7.907], [2.492, 1.245, 9.75], [0.768, 2.616, 15.577], [9.368, 2.627, 7.401], [1.969, 7.018, 12.174], [7.318, 6.586, 5.246], [1.026, 5.926, 5.65], [5.529, 4.662, 5.79], [10.01, 9.78, 16.094], [3.242, 6.13, 21.943], [5.73, 0.884, 23.702], [3.242, 9.629, 21.945], [6.074, 2.722, 19.449], [5.772, 6.13, 21.746], [0.525, 6.126, 21.766], [7.635, 2.841, 18.162], [5.729, 4.381, 23.7], [2.93, 0.876, 23.763], [5.197, 9.234, 17.771], [8.169, 7.878, 23.766], [0.484, 4.376, 23.723], [5.729, 7.886, 23.696], [8.499, 2.623, 21.951], [7.047, 9.322, 15.022], [5.923, 9.672, 19.581], [3.037, 5.409, 11.799], [4.474, 0.922, 19.748], [-0.332, 2.266, 18.134], [6.553, 7.672, 11.99], [5.771, 9.637, 21.742], [1.781, 6.127, 23.346], [8.165, 9.957, 11.696], [0.29, 6.115, 19.63], [8.608, 0.839, 18.582], [9.617, 0.875, 22.246], [8.414, 7.937, 11.411], [7.022, 9.628, 23.33], [5.19, 7.3, 15.725], [0.526, 9.628, 21.765], [2.594, 2.292, 18.372], [4.646, 8.098, 20.048], [1.781, 2.625, 23.346], [6.963, 0.974, 19.807], [9.614, 4.374, 22.248], [1.777, 0.89, 20.213], [7.022, 6.128, 23.333], [1.781, 9.627, 23.346], [8.498, 9.626, 21.949], [9.386, 5.307, 15.231], [9.863, 4.319, 20.158], [5.774, 2.626, 21.743], [0.701, 2.749, 19.702], [4.672, 4.064, 12.09], [7.493, 2.734, 15.113], [7.022, 2.624, 23.332], [2.929, 7.877, 23.762], [4.36, 4.379, 22.227], [3.912, 3.028, 13.642], [3.724, 6.164, 15.258], [0.526, 2.621, 21.764], [3.245, 2.628, 21.947], [3.47, 4.179, 18.426], [0.759, 9.441, 19.691], [2.25, 7.465, 14.807], [4.359, 7.881, 22.224], [4.362, 0.879, 22.226], [7.639, 9.401, 18.547], [0.485, 7.878, 23.723], [8.168, 4.374, 23.764], [4.612, 4.184, 20.012], [9.615, 7.877, 22.248], [5.124, 3.229, 17.701], [8.728, 0.766, 16.414], [9.783, 0.804, 20.174], [0.486, 0.879, 23.723], [8.172, 0.874, 23.765], [4.517, 4.3, 15.1], [8.499, 6.127, 21.954], [2.928, 4.379, 23.761], [2.284, 3.866, 13.033], [3.432, 9.21, 13.161], [8.63, 1.986, 11.996], [3.458, 5.872, 17.318], [9.261, 7.883, 16.179], [5.582, 8.318, 13.734], [9.402, 2.968, 16.332], [9.495, 4.27, 12.829], [1.7, 2.234, 11.353], [6.884, 8.284, 16.822], [7.468, 0.76, 14.172], [6.204, 5.509, 11.65], [7.554, 6.092, 16.91], [3.288, 1.749, 15.096], [9.865, 7.888, 20.129], [6.432, 4.215, 16.163], [7.165, 5.348, 13.771], [3.55, 7.957, 18.287], [2.588, 9.931, 18.441], [1.747, 4.55, 19.398], [1.69, 7.619, 19.274]]}, "notes_on_the_results": {"known_limit": "Where our DFT code holds a lanthanide's 4f shell in the core, it uses pslibrary's PAW files with an added f projector. That projector was set by agreement with VASP, so a repeat in VASP isn't wholly independent. "}, "run_times": ["melt and quench of 2 cells with the learned potential PET-MAD, 64 runs (164 atoms): 2,358 to 5,002 s each on 4 vCPUs (AMD EPYC, Intel Xeon).", "r²SCAN relaxation in our DFT code, 128 runs (164 atoms): 153 to 1,364 s each on 16 vCPUs (AMD EPYC, Intel Xeon).", "HSE06 single point in our DFT code, 4 runs (164 atoms): 832 to 1,126 s each on 16 vCPUs (AMD EPYC, Intel Xeon)."]}